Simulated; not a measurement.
{"material": "amorphous Sn₅₈Ga₂₅Zn₁₇ oxide", "family": "amorphous oxide semiconductors", "design": {"base": "Sn", "second": "Zn", "second_percent": 17, "third": "Ga", "third_percent": 25, "fourth": null, "fourth_percent": 0}, "nominal_atomic_percent": {"Ga": 9.24, "O": 63.03, "Sn": 21.44, "Zn": 6.28}, "method": "One cell of this glass, which learned potentials quenched from the melt and DFT then relaxed. One cell's values scatter about the glass's. Springs kept the hot anions from pairing. So fast a quench leaves more disorder than a real glass has, and the composition may really crystallise or unmix. VASP then calculated the cells in r²SCAN+rVV10 at one k-point, without spin. A cell counts as relaxed if no force is over 0.15 eV/Å. A learned potential proposes how the ions follow a strain or a field, and directions in which it slides are pinned. That can leave one cell's modulus a fifth too high. The moduli are Voigt's averages, an upper bound. Neighbours are counted within 1.32 times the cation's usual distance to its three nearest anions, and their means are over the cations. The mean bond length averages each kind of bond's median. The formation energy is from the elements' crystals and molecules, whose runs had their own cutoff and k-meshes, with no correction. The electrons' responses are plain r²SCAN's. ε∞ is from our DFT code, by perturbation theory on a 3×3×3 mesh, with the cells as VASP had relaxed them. The ions' part of κ is VASP's, with Born charges from a finite field at one k-point. The spectrum is VASP's, of independent electrons on a 3×3×3 mesh, with the empty bands raised by HSE06's shift. Tauc's line is fitted where α is 30,000 to 200,000 per cm, and no gap is given where it ends well below the cells' lowest transitions. The index is at 633 nm, from our DFT code's ε∞, with that spectrum's dispersion.", "check_against_measurements": {"summary": "Against measurements on dense films and bulk glasses of oxides and oxynitrides, this method's mean error, and its root-mean-square error in a change, were: density 1% low and 5% (45 cases); Young's modulus 18% low and 21% (29 cases); index 1% high and 3% (34 cases); dielectric constant κ 3% low and 37% (76 cases); Tauc gap 13% low and 23% (31 cases, and 1 with no value). Over amorphous materials of all sorts, they were 1% high and 2% for 50 bond lengths, and 1% high and 13% for 53 coordination numbers. No formation energy or thermal conductivity was compared. Those cases had ε∞ from VASP's finite field at one k-point, so the index and κ with our DFT code's ε∞ haven't been compared with measurements.", "properties": {"density": {"bar": "met", "least_change_taken_as_resolved": "12%"}, "Young's modulus": {"bar": "missed, with an error in a change of 21% (23% among films), against a bar of 11% and 64% for predicting no change", "least_change_taken_as_resolved": "26%"}, "refractive index": {"bar": "missed, with an error in a change of 4.1% among films, against a bar of 3.5% and 19% for predicting no change", "least_change_taken_as_resolved": "7%"}, "dielectric constant κ": {"bar": "missed, with an error in a change of 37% (45% among films), against a bar of 15% and 90% for predicting no change", "least_change_taken_as_resolved": "57%"}, "mean bond length": {"bar": "missed, with an error in a change of 2.7% among films, against a bar of 2% and 22% for predicting no change", "least_change_taken_as_resolved": "4%"}, "mean coordination number": {"bar": "missed, with an error in a change of 13% (15% among films), against a bar of 10% and 69% for predicting no change", "least_change_taken_as_resolved": "17%"}}}, "atoms_in_the_cell": {"Ga": 8, "O": 61, "Sn": 21, "Zn": 7}, "density_g_per_cm3": 6.205, "youngs_modulus_gpa": 117.954, "mean_coordination": 5.444, "mean_bond_length_angstrom": 2.028, "formation_energy_ev_per_atom": -1.752, "static_dielectric_constant": 15.399, "refractive_index": 2.106, "bulk_modulus_gpa": 116.619, "shear_modulus_gpa": 44.296, "electronic_dielectric_constant": 4.206, "hse06_gap_between_levels_at_gamma_ev": 2.187, "failures": [], "structure_from_the_learned_potential": {"cubic_cell_side_angstrom": 10.658, "positions_angstrom": {"Ga": [[9.358, 2.488, 5.165], [8.968, 0.759, 10.141], [2.189, 7.383, 7.103], [7.376, 9.546, 5.028], [1.152, 7.882, 4.226], [8.031, 4.266, 3.218], [4.329, 9.509, 3.907], [1.411, 6.809, 0.02]], "O": [[9.98, 2.223, 9.452], [8.07, 2.667, 6.559], [6.527, 10.067, 6.558], [6.382, 5.767, 6.666], [6.111, 5.047, 10.124], [4.157, 4.86, 5.146], [4.374, 6.346, 3.037], [2.911, 0.953, 3.232], [10.5, 10.288, 10.089], [8.589, 9.051, 1.086], [7.279, 2.791, 8.94], [1.96, 3.83, 3.368], [1.656, 0.526, 7.908], [0.041, 0.377, 2.176], [7.329, 4.009, 1.469], [4.974, 2.822, 3.6], [2.057, 2.025, 0.982], [8.356, 7.933, 4.795], [4.61, 2.832, 9.545], [7.965, 2.343, 3.714], [4.908, 0.454, 8.126], [1.786, 8.781, 0.558], [9.352, 5.456, 7.367], [5.737, 8.236, 8.428], [3.096, 0.202, 10.074], [4.003, 7.54, 6.2], [7.887, 1.484, 0.79], [9.653, 4.142, 4.267], [2.979, 2.406, 6.443], [1.693, 5.634, 6.99], [1.541, 4.955, 10.509], [2.154, 3.143, 9.034], [7.705, 6.935, 9.473], [1.04, 7.537, 8.829], [5.57, 0.348, 3.91], [0.292, 1.563, 4.615], [10.52, 3.139, 6.722], [1.018, 8.416, 5.981], [9.092, 5.825, 2.329], [5.588, 2.34, 6.323], [5.434, 1.404, 1.195], [10.593, 3.382, 1.73], [9.024, 10.537, 5.577], [9.313, 4.839, 9.912], [6.709, 5.072, 4.209], [7.861, 10.049, 3.261], [9.21, 8.423, 7.902], [3.42, 6.724, 0.032], [4.068, 5.373, 8.322], [0.653, 6.157, 4.47], [3.004, 8.778, 8.127], [1.564, 6.521, 1.978], [3.751, 10.344, 5.552], [5.784, 8.396, 4.402], [7.825, 0.149, 8.85], [4.268, 4.016, 1.185], [10.421, 8.557, 3.122], [2.737, 8.498, 3.554], [4.349, 9.461, 1.896], [6.848, 7.001, 1.757], [10.221, 7.212, 0.177]], "Sn": [[3.592, 0.628, 1.298], [1.61, 9.649, 9.239], [6.947, 1.032, 2.567], [4.271, 1.59, 4.974], [8.265, 7.928, 2.773], [3.914, 4.389, 3.128], [7.824, 5.773, 0.529], [6.759, 1.258, 7.547], [1.148, 1.971, 2.811], [3.321, 1.603, 8.509], [3.384, 7.625, 1.825], [5.891, 6.253, 8.507], [4.64, 9.309, 7.101], [10.53, 9.201, 1.161], [9.71, 6.777, 8.87], [0.332, 5.112, 2.836], [5.352, 6.507, 4.979], [0.731, 3.145, 10.511], [9.067, 3.604, 8.18], [6.252, 2.973, 0.079], [3.545, 4.62, 10.089]], "Zn": [[7.533, 8.916, 8.668], [3.131, 4.446, 6.73], [9.851, 10.516, 3.846], [6.464, 3.94, 5.76], [0.099, 5.113, 6.017], [1.102, 1.671, 6.472], [9.798, 8.836, 6.176]]}}, "structure_relaxed_by_dft": {"cubic_cell_side_angstrom": 10.627, "positions_angstrom": {"Ga": [[9.29, 2.294, 5.186], [8.923, 0.703, 10.176], [2.163, 7.35, 7.049], [7.258, 9.654, 4.955], [1.124, 7.861, 4.209], [8.053, 4.249, 3.251], [4.292, 9.487, 3.892], [1.398, 6.774, 0.026]], "O": [[9.935, 2.155, 9.44], [8.006, 2.661, 6.573], [6.523, 10.033, 6.582], [6.37, 5.766, 6.662], [6.134, 5.041, 10.108], [4.153, 4.835, 5.121], [4.382, 6.333, 3.014], [2.947, 0.937, 3.208], [10.469, 10.213, 10.014], [8.55, 9.08, 1.016], [7.231, 2.797, 8.944], [2.003, 3.811, 3.329], [1.647, 0.499, 7.855], [0.072, 0.379, 2.096], [7.324, 4.015, 1.495], [5.005, 2.777, 3.56], [2.063, 2.042, 0.951], [8.336, 8.069, 4.799], [4.574, 2.822, 9.511], [7.917, 2.342, 3.738], [4.867, 0.454, 8.115], [1.795, 8.741, 0.544], [9.3, 5.398, 7.345], [5.707, 8.209, 8.452], [3.066, 0.195, 10.024], [3.99, 7.518, 6.16], [7.877, 1.523, 0.823], [9.672, 4.048, 4.296], [2.958, 2.401, 6.407], [1.654, 5.596, 6.966], [1.554, 4.918, 10.563], [2.101, 3.149, 8.993], [7.72, 6.89, 9.439], [1.029, 7.484, 8.794], [5.63, 0.327, 3.972], [0.355, 1.51, 4.566], [10.466, 3.047, 6.727], [0.982, 8.442, 5.958], [9.091, 5.812, 2.36], [5.552, 2.343, 6.328], [5.412, 1.385, 1.162], [10.549, 3.356, 1.751], [8.961, 0.12, 5.515], [9.371, 4.766, 9.898], [6.713, 5.072, 4.219], [7.863, 10.07, 3.193], [9.177, 8.427, 7.854], [3.424, 6.686, 0.027], [4.048, 5.358, 8.298], [0.643, 6.134, 4.481], [2.996, 8.718, 8.108], [1.55, 6.522, 1.995], [3.747, 10.315, 5.549], [5.77, 8.376, 4.354], [7.76, 0.15, 8.875], [4.314, 3.998, 1.168], [10.362, 8.55, 3.095], [2.709, 8.484, 3.528], [4.354, 9.439, 1.88], [6.85, 7.005, 1.723], [10.158, 7.172, 0.169]], "Sn": [[3.577, 0.619, 1.262], [1.601, 9.608, 9.188], [6.904, 1.088, 2.556], [4.269, 1.593, 4.971], [8.215, 7.977, 2.756], [3.957, 4.368, 3.11], [7.881, 5.755, 0.546], [6.707, 1.264, 7.571], [1.173, 1.96, 2.785], [3.278, 1.611, 8.474], [3.381, 7.605, 1.808], [5.871, 6.234, 8.505], [4.631, 9.275, 7.101], [10.502, 9.157, 1.126], [9.69, 6.76, 8.789], [0.355, 5.077, 2.852], [5.35, 6.488, 4.966], [0.671, 3.153, 10.479], [9.039, 3.547, 8.173], [6.21, 3.007, 0.102], [3.516, 4.59, 10.057]], "Zn": [[7.512, 8.889, 8.699], [3.114, 4.427, 6.703], [9.84, 10.492, 3.78], [6.491, 3.932, 5.789], [0.064, 5.007, 5.979], [1.107, 1.624, 6.413], [9.713, 8.926, 6.132]]}}, "run_times": ["r²SCAN response to a field in our DFT code, 4 runs (97 to 103 atoms): 28 to 31 s each on one H100."]}